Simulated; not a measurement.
{"formula": "Ta3Ge", "space_group": "I-4", "property": "relaxed structure and formation energy", "method": {"name": "r²SCAN", "program": "our DFT code", "known_error": "On alloys and other crystals with few anions or none in our tests, it missed measured formation enthalpies by 0.05 eV per atom and volumes by 1.5% on average."}, "notes": ["A learned potential took the relaxation's first steps, and DFT finished it. No distortion of lower symmetry was looked for, except any that an order of spins or orbitals brings, so the crystal may be unstable against one.", "The values with spin–orbit coupling rest on a further run, with no atom moved. All the others leave it out. In our tests on six compounds, our DFT code and VASP differed by 0.01 eV per atom on average in the coupling's effect on the formation energy.", "The hull is built from a list of measured and predicted phases of these elements, in the same method. Most of those were relaxed by a learned potential and then loosely by DFT, which in a few left the potential's cell as it was.", "In our tests the cohesive energies of 22 transition metals missed by 0.4 eV per atom on average, and a compound carries its elements' errors in proportion.", "The states at the Fermi level are averaged over about 0.1 eV.", "A label such as Ta1 counts that element's sites, in the structure's order.", "The formation energy is relative to bcc Ta and diamond Ge.", "A real form can lie above another if it is made at high pressure or temperature. DFT can also misrank two forms, as r²SCAN puts rutile above anatase, and hcp Co above bcc."], "values": {"formation_energy_eV_per_atom": -0.31, "energy_above_hull_meV_per_atom": 19, "cohesive_energy_eV_per_atom": 7.25, "band_gap_eV": 0.0, "states_at_fermi_level_per_eV_per_atom": 0.61, "unenhanced_sommerfeld_coefficient_mJ_per_K2_per_mol_of_atoms": 1.44, "density_g_per_cm3": 14.79, "volume_Å3_per_atom": 17.28, "magnetic_order": "none", "formation_energy_with_spin_orbit_eV_per_atom": -0.325, "band_gap_with_spin_orbit_eV": 0.0, "states_at_fermi_level_with_spin_orbit_per_eV_per_atom": 0.58, "dimensions_of_bonding": 3, "is_polar": false, "nearest_neighbours_Å": {"Ta–Ge": 2.62}, "neighbours": {"Ta1": "4 Ge at 2.62 to 2.69 Å and 11 Ta at 2.88 to 3.69 Å", "Ta2": "2 Ge at 2.62 and 2.72 Å and 12 Ta at 2.68 to 3.37 Å", "Ta3": "3 Ge (1 at 2.62, 1 at 2.69 and 1 at 2.92 Å) and 11 Ta (10 at 2.88 to 3.28 and 1 at 3.69 Å)", "Ge": "9 Ta at 2.62 to 2.92 Å"}, "shortest_distances_of_other_pairs_Å": {"Ge–Ge": 3.94}, "lowest_mixture_of_other_formulas": [{"formula": "Ta2Ge", "space_group": "Pnma", "share_of_atoms": 0.75, "formation_energy_eV_per_atom": -0.383, "structure_is_from": "OQMD"}, {"formula": "Ta", "space_group": "P-42_1m", "share_of_atoms": 0.25, "formation_energy_eV_per_atom": -0.01, "lies_below_the_elements_reference": true, "structure_is_from": "the Materials Project"}], "energy_above_that_mixture_meV_per_atom": -20}, "measured": ["Measured on Ta3Ge (phase not stated): band gap 0 eV (a metal, no gap).", "Measured on GeTa3 (A15 (Cr3Si type), Pm-3n): band gap 0 eV (a metal, no gap).", "Measured: density 14.83 g/cm³ (Fe3P type, X-ray density, X-ray powder diffraction)."], "structure": {"cell": {"a": 10.353, "c": 5.158}, "sites": [["Ta", "8g", 0.0153, 0.1442, 0.2404], ["Ta", "8g", 0.084, 0.5986, 0.0206], ["Ta", "8g", 0.1893, 0.7151, 0.4904], ["Ge", "8g", 0.0271, 0.2093, 0.7366]], "relaxed_in": "r²SCAN", "before_relaxation": {"source": "a calculated one from the Materials Project", "space_group": "I-4", "cell": {"a": 10.36, "c": 5.163}, "sites": [["Ta", "8g", 0.015, 0.1443, 0.2399], ["Ta", "8g", 0.084, 0.5986, 0.0206], ["Ta", "8g", 0.1891, 0.715, 0.4903], ["Ge", "8g", 0.0271, 0.2093, 0.7368]]}}, "notes_on_the_results": {"notes": ["The crystal lies 19 meV per atom above another structure of this formula, one from the Materials Project in space group P4_2/n. That structure has a formation energy of −0.329 eV per atom and 17.2 Å³ per atom, and is listed with 32 atoms in its primitive cell. On its own mesh of k-points, that structure's gap is zero in r²SCAN. The Materials Project or the COD lists a sample in that space group.", "The relaxed crystal is itself among the listed phases, one from the Materials Project, and the Materials Project or the COD lists a sample in its space group.", "No lower state came from starting with parallel or opposed spins."]}, "run_times": {"relaxation_and_ground_state": ["Our DFT code, r²SCAN single point, 3 runs (16 atoms): from 30 s (160 k-points, light settings) to 63 s (45 k-points, spin-polarised) on 4 vCPUs (Intel Xeon), summing to 2.1 min.", "Our DFT code, r²SCAN single point, 10 runs: from 9 s (16 atoms, 320 k-points) to 6.4 min (32 atoms, 96 k-points, spin-polarised, light settings) on 16 vCPUs (AMD EPYC), summing to 17 min.", "Our DFT code, r²SCAN relaxation (16 atoms, 160 k-points, 9 steps): 64 s on 16 vCPUs (AMD EPYC).", "Our DFT code, r²SCAN single point with band energies (16 atoms, 160 k-points, bands at 166 k-points): 74 s on 16 vCPUs (AMD EPYC).", "Our DFT code, r²SCAN single point with density of states (16 atoms, 81 k-points, 648-point k-mesh for the density of states): 16 s on 16 vCPUs (AMD EPYC).", "Our DFT code, r²SCAN+SOC single point with density of states (16 atoms, 81 k-points, 648-point k-mesh for the density of states): 3.6 min on 16 vCPUs (Intel Xeon).", "Together these used 6.2 vCPU-hours."]}}